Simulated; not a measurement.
{"formula": "SrO", "space_group": "Fm-3m", "property": "the gap and the moments in a hybrid functional", "method": {"name": "a hybrid functional, starting from the crystal as relaxed in r²SCAN", "program": "dft", "settings": {"hybrid": "r2SCAN0"}, "run_in": "r²SCAN0", "as_run": ["The DFT code calculated the crystal as relaxed in r²SCAN, with no atom moved, in r²SCAN0, which has 25% exact exchange at every range, with the rest of exchange and correlation from r²SCAN."], "in_general": "Bands and any moments are made self-consistent in the hybrid from the ground state's magnetic order, with atoms held and without spin–orbit coupling. The less a crystal screens, the more exact exchange it needs. In our tests against 125 nonmagnetic solids' measured gaps, HSE06 was mostly nearer where PBE0 gave under 5 eV, which averaged 0.5 too wide. PBE0 was nearer above. Beyond 6.5 eV both fell short. The DFT code gives the levels and the moments, and our own scripts find the band edges among them."}, "notes": ["The DFT code calculated the crystal as relaxed in r²SCAN, with no atom moved, in r²SCAN0, which has 25% exact exchange at every range, with the rest of exchange and correlation from r²SCAN."], "structure": {"cell": {"a": 5.16}, "sites": [["Sr", "4a", 0, 0, 0], ["O", "4b", 0.5, 0.5, 0.5]], "relaxed_in": "r²SCAN", "starting_structure": "a measured one from the Crystallography Open Database"}, "values": {"band_gap_by_r²SCAN0_in_eV": 5.85}, "notes_on_the_results": {"notes": ["Band gap (r²SCAN0): 5.85 eV, indirect, from Γ to X. The least direct gap is 5.95 eV, at X. r²SCAN's own gap is 3.80 eV, and its least direct gap is 3.88 eV."]}, "run_times": {"this_calculation": ["r²SCAN0 single point with band energies (2 atoms, 5×5×5 k-mesh, bands at 3 k-points): 5 s on 16 vCPUs (AMD EPYC)."]}}